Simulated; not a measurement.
{"formula": "MgMn5Ti(PO4)6", "space_group": "P1", "property": "relaxed structure and formation energy", "method": {"name": "r²SCAN+U (U = 1.7 eV on Mn and 1.4 eV on Ti)", "program": "dft", "known_error": "On oxides and halides with a U in our tests, it missed measured formation enthalpies by 0.03 eV per atom and volumes by 1% on average. Its competing phases and elements may have used any of our builds. Put on one zero, their energies agreed within 0.13 meV per atom in nine of ten, but about one magnetic run in fifty ended in another state."}, "notes": ["The hull is built from a list of measured and predicted phases of these elements, in the same method. Most of those were relaxed by a learned potential and then loosely by DFT, which in a few left the potential's cell as it was.", "The energies of the metals with a U, and of O₂, F₂ and Cl₂, each have a shift that is fitted to measured formation enthalpies.", "A label such as Mn1 counts that element's sites, in the structure's order.", "The formation energy is relative to hcp Mg, Mn's fitted energy, Ti's fitted energy, black P (measured enthalpies usually start from red P or else from white P, which lies higher) and O₂'s fitted energy.", "In our tests on oxides of divalent Mn or Ni, the gap in r²SCAN with a U was mostly too narrow, by up to 1.8 eV.", "r²SCAN+U can choose the wrong magnetic order, or give one to a crystal that really has none."], "caution": "Some of these results are doubtful; see the notes after them.", "structure": {"cell": {"a": 8.553, "b": 8.668, "c": 8.596, "alpha": 61.07, "beta": 88.7, "gamma": 61.44}, "sites": [["Mg", "1a", -0.0064, 0.0082, 0.0014], ["Mn", "1a", 0.1909, 0.6866, 0.4018], ["Mn", "1a", 0.4802, 0.0634, 0.4294], ["Mn", "1a", 0.6492, 0.7542, 0.861], ["Mn", "1a", 0.7257, 0.5322, 0.2518], ["Mn", "1a", 0.9383, 0.2269, 0.62], ["Ti", "1a", 0.2921, 0.4395, 0.8345], ["P", "1a", 0.0939, 0.5394, 0.1377], ["P", "1a", 0.2072, 0.9226, 0.6279], ["P", "1a", 0.3785, 0.9697, 0.1293], ["P", "1a", 0.6095, 0.2266, 0.6423], ["P", "1a", 0.6648, 0.2653, 0.1205], ["P", "1a", 0.9016, 0.5322, 0.6367], ["O", "1a", 0.0369, 0.1231, 0.4664], ["O", "1a", 0.0715, 0.5515, 0.6318], ["O", "1a", 0.09, 0.7025, 0.1689], ["O", "1a", 0.1425, 0.9433, 0.7923], ["O", "1a", 0.1702, 0.5548, 0.9662], ["O", "1a", 0.2173, 0.3257, 0.3081], ["O", "1a", 0.2362, 0.7331, 0.6318], ["O", "1a", 0.2291, 0.9167, 0.1758], ["O", "1a", 0.286, 0.1997, 0.9664], ["O", "1a", 0.387, 0.9204, 0.6248], ["O", "1a", 0.4172, 0.3875, 0.6374], ["O", "1a", 0.4792, 0.9369, 0.2972], ["O", "1a", 0.517, 0.8356, 0.0636], ["O", "1a", 0.5274, 0.3335, 0.9507], ["O", "1a", 0.5865, 0.0632, 0.635], ["O", "1a", 0.5818, 0.2107, 0.2844], ["O", "1a", 0.6635, 0.3506, 0.4761], ["O", "1a", 0.6658, 0.4611, 0.0686], ["O", "1a", 0.7452, 0.6974, 0.6548], ["O", "1a", 0.7707, 0.1091, 0.8086], ["O", "1a", 0.8612, 0.5268, 0.464], ["O", "1a", 0.8515, 0.0813, 0.1611], ["O", "1a", 0.8955, 0.5961, 0.0817], ["O", "1a", 0.9481, 0.3084, 0.7907]], "relaxed_in": "r²SCAN+U (U = 1.7 eV on Mn and 1.4 eV on Ti)", "before_relaxation": {"source": "a calculated one from the Materials Project", "space_group": "P1", "cell": {"a": 8.649, "b": 8.749, "c": 8.751, "alpha": 61.19, "beta": 89.09, "gamma": 61.24}, "sites": [["Mg", "1a", 0, 0, 0], ["Mn", "1a", 0.181, 0.6985, 0.4005], ["Mn", "1a", 0.4854, 0.0559, 0.4305], ["Mn", "1a", 0.6466, 0.7574, 0.8596], ["Mn", "1a", 0.7339, 0.5207, 0.2533], ["Mn", "1a", 0.932, 0.2299, 0.6266], ["Ti", "1a", 0.2929, 0.438, 0.8354], ["P", "1a", 0.0964, 0.5357, 0.1362], ["P", "1a", 0.2045, 0.9255, 0.6305], ["P", "1a", 0.3815, 0.9653, 0.1293], ["P", "1a", 0.6048, 0.2338, 0.637], ["P", "1a", 0.6718, 0.2554, 0.1231], ["P", "1a", 0.9003, 0.536, 0.6368], ["O", "1a", 0.0339, 0.1305, 0.4702], ["O", "1a", 0.0715, 0.5515, 0.6299], ["O", "1a", 0.097, 0.6953, 0.1695], ["O", "1a", 0.1437, 0.9427, 0.7956], ["O", "1a", 0.1678, 0.553, 0.9638], ["O", "1a", 0.2212, 0.3194, 0.3019], ["O", "1a", 0.2271, 0.7397, 0.6317], ["O", "1a", 0.2292, 0.9185, 0.1724], ["O", "1a", 0.2932, 0.1952, 0.9659], ["O", "1a", 0.3867, 0.917, 0.6285], ["O", "1a", 0.4157, 0.3962, 0.6354], ["O", "1a", 0.4825, 0.93, 0.2975], ["O", "1a", 0.5192, 0.8279, 0.0666], ["O", "1a", 0.5268, 0.3305, 0.9557], ["O", "1a", 0.5797, 0.0693, 0.635], ["O", "1a", 0.5981, 0.1943, 0.2903], ["O", "1a", 0.656, 0.355, 0.4702], ["O", "1a", 0.675, 0.4496, 0.0716], ["O", "1a", 0.7457, 0.7054, 0.6524], ["O", "1a", 0.7698, 0.1161, 0.801], ["O", "1a", 0.8548, 0.529, 0.4676], ["O", "1a", 0.8571, 0.0711, 0.1582], ["O", "1a", 0.8959, 0.5971, 0.0809], ["O", "1a", 0.9463, 0.3142, 0.7935]]}}, "values": {"formation_energy_eV_per_atom": -2.478, "energy_above_hull_meV_per_atom": 73, "band_gap_eV": 1.11, "gap_is_direct": false, "least_direct_gap_eV": 1.5, "density_g_per_cm3": 3.23, "volume_Å3_per_atom": 12.74, "magnetic_order": "ferrimagnetic", "kind_of_order_is_decided_in_this_method": false, "net_moment_μB_per_formula_unit": 13.0, "dimensions_of_bonding": 3, "is_polar": true, "nearest_neighbours_Å": {"P–O": 1.5, "Ti–O": 1.82, "Mn–O": 1.85, "Mg–O": 1.95}, "neighbours": {"Mg": "6 O at 1.95 to 2.31 Å [MgO₆ octahedron, uneven bonds, angles 76 to 102°]", "Mn1": "6 O (5 at 2.11 to 2.28 and 1 at 2.89 Å)", "Mn2": "6 O (5 at 1.85 to 2.06 and 1 at 2.52 Å)", "Mn3": "6 O at 2.11 to 2.35 Å", "Mn4": "6 O (5 at 2.06 to 2.15 and 1 at 2.82 Å) and 2 Mn at 2.81 and 2.84 Å [1 more O at 3.33 Å]", "Mn5": "6 O at 1.91 to 2.33 Å [distorted MnO₆ trigonal prism]", "Ti": "6 O at 1.82 to 2.10 Å [TiO₆ octahedron, uneven bonds, angles 76 to 101°]", "P1, P2, P3, P4, P5 and P6": "4 O at 1.50 to 1.57 Å", "O1 and O19": "1 P at 1.50 to 1.55 Å and 2 Mn (1 at 1.91 to 2.11 and 1 at 2.52 to 2.82 Å)", "O2, O7 and O11": "1 P at 1.52 to 1.55 Å, 1 Ti at 2.07 to 2.10 Å and 1 Mn at 2.21 to 2.28 Å", "O3, O8 and O20": "1 P at 1.52 to 1.55 Å, 1 Mg at 2.01 to 2.10 Å and 1 Mn at 2.11 to 2.33 Å", "O4 and O24": "1 P at 1.57 Å, 1 Mn at 1.93 to 1.94 Å (P–O–Mn 91 to 95°) and 1 Mg at 2.17 to 2.31 Å", "O5, O9 and O14": "1 P at 1.55 to 1.57 Å and 1 Ti at 1.82 to 1.85 Å (P–O–Ti 149 to 152°)", "O6, O12 and O16": "1 P at 1.51 to 1.53 Å and 1 Mn at 1.85 to 2.06 Å (P–O–Mn 145 to 148°)", "O10": "1 P at 1.53 Å and 2 Mn at 1.97 and 2.35 Å", "O13, O15, O17, O18, O21 and O23": "1 P at 1.54 to 1.56 Å and 2 Mn at 2.00 to 2.27 Å", "O22": "1 P at 1.51 Å, 1 Mg at 1.95 Å and 1 Mn at 2.89 Å"}, "shortest_distances_of_other_pairs_Å": {"Mn–P": 2.51, "Mg–Mn": 2.79, "Mn–Ti": 3.14}, "lowest_mixture_of_other_formulas": [{"formula": "MnPO4", "space_group": "P2_1/c", "share_of_atoms": 0.324, "formation_energy_eV_per_atom": -2.34, "structure_is_by_analogy": true}, {"formula": "MgTi2O2(PO4)2", "space_group": "P2_1/c", "share_of_atoms": 0.203, "formation_energy_eV_per_atom": -2.976, "structure_is_from": "the Materials Project"}, {"formula": "Mn3(PO4)2", "space_group": "P2_1/c", "share_of_atoms": 0.176, "formation_energy_eV_per_atom": -2.431, "structure_is_from": "the Materials Project"}, {"formula": "Mn2P2O7", "space_group": "C2/m", "share_of_atoms": 0.149, "formation_energy_eV_per_atom": -2.459}, {"formula": "MgMnP2O7", "space_group": "C2", "share_of_atoms": 0.149, "formation_energy_eV_per_atom": -2.666, "structure_is_from": "the Materials Project"}], "energy_above_that_mixture_meV_per_atom": 73}, "notes_on_the_results": {"notes": ["DFT reaches this structure both by itself and after a learned potential has taken the relaxation's first steps. No distortion of lower symmetry was looked for, except any that an order of spins or orbitals brings, so the crystal may be unstable against one.", "Through its 6 O, Mg shares faces with 2 Mn, and corners with 6 P. Through its 6 O, each Mn shares faces with 0 to 1 Mg, 0 to 2 Mn and 0 to 1 Ti, edges with 0 to 3 P, and corners with 0 to 6 P. Through its 6 O, Ti shares a face with 1 Mn, and corners with 6 P. Through their 4 O, P1, P3 and P5 each share corners with 1 Mg, 4 Mn and 1 Ti. Through their 4 O, P2, P4 and P6 each share an edge with 1 Mn, and corners with 1 Mg, 4 Mn and 1 Ti.", "No other structure of this formula was found to lie lower.", "The magnetic order is undecided, since the lowest states are too close to rank with confidence.", "The gap depends on the order: in r²SCAN+U and on the same k-points, another state, with opposed spins and no net moment, has a gap that is 0.10 eV wider.", "Occupations of the d shells' natural orbitals, out of 1 for each spin, with U = 1.7 eV on Mn and 1.4 eV on Ti: Mn1, majority 1.00 × 2, 0.99 × 3 and minority 0.08, 0.05, 0.02 × 3; Mn2, majority 0.99 × 4, 0.42 and minority 0.22, 0.12, 0.08, 0.07, 0.06; Mn3, majority 1.00 × 2, 0.99 × 3 and minority 0.08, 0.07, 0.02 × 3; Mn4, majority 1.00 × 2, 0.99 × 2, 0.98 and minority 0.09, 0.08, 0.04, 0.03 × 2. Other sites are left out.", "The electrons with a U may settle in several states, and this is the lowest that a search found in this cell.", "The band gap runs from the top of the valence bands at the zone-boundary point k = (0.5, 0.5, 0) in the minority spin to the bottom of the conduction bands at the zone-boundary point k = (0, 0.5, 0.5) in the other. The least direct gap within one spin lies at a point near k = (0.17, 0.38, 0.42). Here k is in the reciprocal axes of the conventional cell."]}, "run_times": {"relaxation_and_ground_state": ["The learned potential PET-OMat, first guess at the structure, which DFT may not use (37 atoms): 16 s on 4 vCPUs (AMD EPYC).", "r²SCAN+U single point, 58 runs (spin-polarised): from 14 s (37 atoms, 16 k-points, light settings) to 4.0 min (74 atoms, 72 k-points) on 16 vCPUs, summing to 44 min.", "r²SCAN+U search for the lowest filling of the orbitals, 3 runs (37 atoms, 8 k-points, spin-polarised, light settings): 17 s to 2.7 min each on 16 vCPUs (Intel Xeon), summing to 4.0 min.", "r²SCAN+U relaxation, 5 runs (spin-polarised): from 74 s (74 atoms, 12 k-points, 8 steps) to 2.6 min (37 atoms, 3×3×3 k-mesh, 9 steps) on 16 vCPUs (Intel Xeon), summing to 9.5 min.", "r²SCAN+U single point with band energies, 3 runs (37 atoms, 144 k-points, spin-polarised): from 3.5 min (bands at 59 k-points) to 6.8 min (bands at 121 k-points) on 16 vCPUs (Intel Xeon), summing to 14 min.", "Together these used 19 vCPU-hours."]}}